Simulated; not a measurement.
{"formula": "CsTlPb", "space_group": "Cm", "property": "lattice thermal conductivity", "of": {"temperature_K": 300}, "method": {"name": "the phonons' Boltzmann equation by relaxation times, with three-phonon and isotope scattering but none by electrons, and wave-like tunnelling between branches, on forces from r²SCAN", "program": "The DFT code and phono3py 4.13, with our own scripts for the force constants", "known_error": "In our tests near 300 K, some in PBEsol, crystals that were too anharmonic for this method or had imaginary modes came out at 0.3 to 4 times the measured value."}, "notes": ["The crystal is taken as perfectly ordered, and any mixing of its elements on one kind of site, as in a solid solution, would usually lower the conductivity, and greatly if their masses differ widely.", "In r²SCAN the crystal has no gap, or one of under 0.1 eV. Heat that electrons carry, which is most of a good metal's, is left out, and so is their scattering of phonons. In our test, InAs, InSb and black phosphorus, whose calculated gaps are under 0.1 eV, came within 13% of their measured conductivities. Cu, TiC and θ-TaN came within 15% of the lattice's part in published calculations that have that scattering, but W was 4 times as high. Al was about 2 to 3.5 times as high as published even without it. TiN, HfN, TaC and NbC, which were checked for their high values, were 4 to 9 times as high as published lattice parts.", "An element's sites are numbered in the order in which the structure lists them.", "The supercells' electrons are smeared by 0.2 eV, which weakens any anomaly that comes from the Fermi surface.", "Wavevectors q are in the reciprocal axes of the conventional cell.", "The vibrations are calculated without spin–orbit coupling, which can shift them with such heavy atoms."], "caution": "Some of these results are doubtful; see the notes after them.", "values": {"conductivity_W_per_m_K": null}, "structure": {"cell": {"a": 16.457, "b": 4.541, "c": 8.268, "beta": 119.56}, "sites": [["Cs", "2a", 0, 0, 0], ["Cs", "2a", 0.3255, 0, 0.3249], ["Tl", "2a", 0.0468, 0, 0.5471], ["Tl", "2a", 0.6624, 0, 0.4569], ["Pb", "2a", 0.2725, 0, 0.7727], ["Pb", "2a", 0.6667, 0, 0.8589]], "relaxed_in": "r²SCAN", "starting_structure": "a calculated one from the Open Quantum Materials Database"}, "ground_state": {"method": "r²SCAN", "program": "dft", "energy_above_hull_meV_per_atom": 10, "magnetic_order": "none"}, "notes_on_the_results": {"notes": ["The conductivity isn't settled, since the fitted force constants give imaginary phonons, among them one of 12i cm⁻¹ at q = (0, 1/2, 0) (in the Brillouin zone of Cm), with 55% of its kinetic energy on Tl (35% on Tl2 and 20% on Tl1) and 36% on Pb (24% on Pb2 and 11% on Pb1), so the crystal may be unstable at 0 K in this method, though the error from the fit or the k-points can be as large in a soft mode.", "With the imaginary modes simply left out, phono3py gives 0.24 W/(m K) at 300 K, as a mean over directions, with principal values from 0.15 to 0.40. That is by relaxation times and tunnelling, and without four-phonon scattering. It may be far off, and counts as no value. In our test in DFT, five real crystals with modes of up to 110i cm⁻¹ came out at 0.3 to 1.9 times their measured conductivities.", "A separate calculation of its harmonic spectrum, by frozen waves, found no imaginary mode at its own wavevectors."]}, "run_times": {"this_property": ["Drawing of randomly displaced supercells: 2 s on 4 vCPUs (AMD EPYC).", "r²SCAN single point, 232 runs: from 9 s (18 atoms, 3×3×3 k-mesh) to 53 s (30 atoms, 24 k-points) on 16 vCPUs, summing to 82 min.", "r²SCAN single point, 16 runs (18 atoms, 18 k-points): 29 to 53 s each on 4 vCPUs (Intel Xeon), summing to 10 min.", "phono3py, harmonic phonons, after a fit of force constants to given forces (6 atoms, 2,090 q-points): 44 s on 16 vCPUs (AMD EPYC).", "phono3py, phonon Boltzmann transport by relaxation times with three-phonon scattering, after a fit of force constants to given forces (6 atoms, 2,090 q-points): 3.8 min on 16 vCPUs (AMD EPYC).", "Together these used 24 vCPU-hours."]}}